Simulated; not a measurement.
{"formula": "Hf2Fe12P7", "space_group": "P-6", "property": "plasma frequency and Fermi velocity", "method": {"name": "r²SCAN", "program": "The DFT code and BoltzTraP2 26.3.1", "known_error": "In our tests on 28 metals, its plasma frequencies missed the measured ones by 13% in the median and were mostly too high, most of all in the magnets Fe and FeSn, at 1.7 and 2.6 times the measured."}, "notes": ["BoltzTraP2 interpolated the bands from 260 irreducible k-points. The sums over the Fermi surface are at 300 K, without spin–orbit coupling. The plasma frequency is Drude's, unscreened. All electrons are taken to have one mean free path λ, which isn't calculated. Correlations that make electrons heavier are left out.", "These are the figures of the magnetic order that is given, and can change much with that order.", "The remaining notes are on the crystal's structure and ground state.", "r²SCAN puts the magnetic metals Cr, Fe and Co too low in energy beside many of their compounds, so one that has been made can seem unstable, most of all where that element is among its competing phases.", "r²SCAN can give a metal moments that are too large, or that the real one lacks, and can choose the wrong order."], "caution": "The crystal's structure or ground state is in some doubt; see the notes after the results.", "structure": {"cell": {"a": 8.82, "c": 3.616}, "sites": [["Hf", "1a", 0, 0, 0], ["Hf", "1d", "1/3", "2/3", 0.5], ["Fe", "3j", 0.0934, 0.3938, 0], ["Fe", "3j", 0.3848, 0.2113, 0], ["Fe", "3k", 0.0522, 0.7694, 0.5], ["Fe", "3k", 0.5448, 0.1164, 0.5], ["P", "1e", "2/3", "1/3", 0], ["P", "3j", 0.0857, 0.6364, 0], ["P", "3k", 0.2562, 0.043, 0.5]], "relaxed_in": "r²SCAN", "starting_structure": "a calculated one from the Materials Cloud three-dimensional crystals database, as copied in the data set Massive Atomic Diversity"}, "values": {"plasma_frequency_eV": 1.18, "rms_fermi_velocity_1e5_m_per_s": 1.47, "resistivity_times_mean_free_path_1e-16_ohm_m2": 67.4, "lowest_plasma_frequency_eV": 0.59, "highest_plasma_frequency_eV": 1.87, "resistivity_times_mean_free_path_along_best_axis_1e-16_ohm_m2": 28.3, "resistivity_times_mean_free_path_along_worst_axis_1e-16_ohm_m2": 218, "spin_polarisation_of_current_percent": 7}, "ground_state": {"method": "r²SCAN", "program": "dft", "energy_above_hull_meV_per_atom": 8, "magnetic_order": "ferrimagnetic", "kind_of_order_is_decided_in_this_method": false}, "notes_on_the_results": {"notes": ["The plasma frequency is 0.59 eV in the ab plane and 1.87 along c, with a root mean square of 1.18.", "The resistivity times λ is 218 × 10⁻¹⁶ Ω m² in the ab plane and 28.3 along c, with a harmonic mean of 67.4.", "The mean plasma frequency is 0.86 eV for the majority spin and 0.81 eV for the minority spin, which add in squares. In these sums the two spins have 0.06 and 0.23 states per eV and atom, with root-mean-square velocities of 2.35 and 1.13 × 10⁵ m/s. With one relaxation time, the current's spin polarisation is 7%, in favour of the majority spin.", "The remaining notes are on the crystal's structure and ground state.", "The magnetic order is undecided, since the lowest states are too close to rank with confidence."]}, "run_times": {"this_property": ["r²SCAN single point with band energies, 5 runs (21 atoms, 504 k-points, spin-polarised): from 80 s (bands at 42 k-points) to 2.8 min (bands at 320 k-points) on 16 vCPUs (AMD EPYC), summing to 11 min.", "BoltzTraP2, band interpolation and Boltzmann transport, 3 runs (21 atoms, 18 bands): from 4 s (120 irreducible k-points) to 6 s (260 irreducible k-points) on 4 vCPUs (Intel Xeon), summing to 15 s.", "Together these used 2.9 vCPU-hours."]}}